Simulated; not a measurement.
{"formula": "AuMo6Te6", "space_group": "C2", "property": "electric field gradients and quadrupole couplings", "method": {"name": "r²SCAN+rVV10", "program": "dft", "known_error": "These runs use's own PAW data, which differ from the ground state's."}, "notes": ["The gradients are for atoms at rest. Vzz is the tensor's principal value of largest size. A coupling is the size of eQVzz/h, for the isotope's tabulated quadrupole moment Q (Stone, IAEA, INDC(NDS)-0833, 2021). A site's number counts its element's sites in the structure's order.", "Spin–orbit coupling is left out, which can move the gradients at and beside Au and Te. In our tests it moved some heavy elements' by next to nothing, and Bi's in Bi₂Se₃ by over half."], "caution": "Some of these results are doubtful; see the notes after them.", "values": {"sites": {"Au": {"Vzz_1e21_V_per_m2": 9.08, "asymmetry": 0.94, "Vzz_axis": "along b", "isotope": "197Au", "quadrupole_coupling_size_MHz": 120, "highest_NQR_line_MHz": 68.3}, "Mo1": {"Vzz_1e21_V_per_m2": -7.24, "asymmetry": 0.37, "isotope": "95Mo", "quadrupole_coupling_size_MHz": 3.85, "highest_NQR_line_MHz": 1.13}, "Mo2": {"Vzz_1e21_V_per_m2": -5.05, "asymmetry": 0.6, "isotope": "95Mo", "quadrupole_coupling_size_MHz": 2.68, "highest_NQR_line_MHz": 0.759}, "Mo3": {"Vzz_1e21_V_per_m2": -7.33, "asymmetry": 0.5, "isotope": "95Mo", "quadrupole_coupling_size_MHz": 3.9, "highest_NQR_line_MHz": 1.12}, "Te1": {"Vzz_1e21_V_per_m2": -14.9, "asymmetry": 0.67}, "Te2": {"Vzz_1e21_V_per_m2": 9.46, "asymmetry": 0.16}, "Te3": {"Vzz_1e21_V_per_m2": -15.9, "asymmetry": 0.52}}}, "structure": {"cell": {"a": 17.66, "b": 4.596, "c": 9.536, "beta": 122.38}, "sites": [["Au", "2a", 0, 0, 0], ["Mo", "4c", 0.1474, 0.2251, 0.9108], ["Mo", "4c", 0.194, 0.7261, 0.812], ["Mo", "4c", 0.2033, 0.7273, 0.0966], ["Te", "4c", 0.0302, 0.7018, 0.786], ["Te", "4c", 0.1308, 0.2253, 0.6019], ["Te", "4c", 0.1612, 0.2499, 0.2283]], "relaxed_in": "r²SCAN+rVV10", "starting_structure": "a guess, made by putting other elements into another crystal's structure, and relaxing or resizing it with learned potentials"}, "ground_state": {"method": "r²SCAN+rVV10", "program": "dft", "energy_above_hull_meV_per_atom": 20, "magnetic_order": "none"}, "notes_on_the_results": {"notes": ["By Löwdin's projections in the DFT code, Au's d orbitals hold 9.73 electrons, and dxy + dx²−y² − (dxz + dyz)/2 − dz² is −0.04, with z along the axis of Vzz. These counts move charge from anions to cations, so they compare only between sites with like neighbours, and to about 0.03 electron. A positive imbalance makes Vzz more positive, but uneven p orbitals, which aren't counted, often outweigh it.", "The gradient at Au is less sure than the known error says. Those of linear gold(I) were 11 to 38% too small, and those of square-planar gold(III) up to 1.9 mm/s off, most of all where the measured one is near zero.", "At Mo1, Mo2, Mo3, Te1, Te2 and Te3, a coarser mesh of k-points may change the gradient by up to a quarter, or by 0.04 × 10²¹ V/m² where it is small.", "Where the asymmetry is near 1, Vzz's sign and axis say little."]}, "run_times": {"this_property": ["r²SCAN+rVV10 single point with electric field gradients (13 atoms, 675 k-points): 3.8 min on 16 vCPUs (Intel Xeon).", "r²SCAN+rVV10 single point with electric field gradients on a coarser k-mesh as a check (13 atoms, 288 k-points): 1.8 min on 4 vCPUs (Intel Xeon).", "r²SCAN+rVV10 single point (13 atoms, 288 k-points): 55 s on 16 vCPUs (AMD EPYC).", "Together these used 82 vCPU-minutes."]}}